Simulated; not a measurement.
{"formula": "Ba3CaPt", "space_group": "Pm-3m", "property": "Bader charges", "method": {"name": "r²SCAN, with Bader's analysis of the density", "program": "our DFT code", "known_error": "In our tests on over 100 crystals, our DFT code's and VASP's mean charges of an element differed by 0.01 e in the median, and by about 0.3 e at most, in perchlorates, where our DFT code's match a calculation with all the electrons."}, "notes": ["A Bader charge is not an oxidation state: in a salt it's usually smaller, and in an alloy it also counts how the atoms share the space.", "Our own script averages the atoms' charges, and gives any maximum of the density on a bond between two like atoms of a non-metal or metalloid to those atoms.", "Electrons between the atoms, as in an electride, count as an atom's unless the density has a maximum there.", "The values leave out spin–orbit coupling."], "structure": {"cell": {"a": 6.285}, "sites": [["Ba", "3c", 0, 0.5, 0.5], ["Ca", "1a", 0, 0, 0], ["Pt", "1b", 0.5, 0.5, 0.5]], "relaxed_in": "r²SCAN", "starting_structure": "a calculated one from the Alexandria database"}, "values": {"mean_charges_e": {"Ba": 0.94, "Ca": -1.04, "Pt": -1.79}, "mean_basin_volumes_Å3": {"Ba": 39.9, "Ca": 85.0, "Pt": 43.5}}, "ground_state": {"method": "r²SCAN", "program": "our DFT code", "energy_above_hull_meV_per_atom": 62, "magnetic_order": "none"}, "run_times": {"this_property": ["Our DFT code, r²SCAN single point with Bader charges (5 atoms, 500 k-points): 13 s on 4 vCPUs (Intel Xeon)."]}}